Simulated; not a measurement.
{"material": "amorphous Sb₄₈Se₅₂", "nominal_atomic_percent": {"Sb": 48.0, "Se": 52.0}, "how_its_cells_were_made": "A learned potential (a NEP) cooled 6 melts of about 100 atoms (starting temperature 1200 K) at 0.7 K/ps, under 0.3 GPa, and another, PET-MAD, annealed them. VASP, in r²SCAN+rVV10 without spin, then relaxed each glass's atoms and volume at 0 K. The melts were cooled under a load, which was chosen to bring six trial glasses near their measured densities. So fast a quench leaves more disorder than a real glass has, and the composition may really crystallise or unmix.", "cell": "Number 5 of 5. One cell's values scatter about the glass's.", "atoms_in_the_cell": {"Sb": 48, "Se": 52}, "structure": {"method": "A learned potential's quench, last relaxed in r²SCAN+rVV10 by our DFT code.", "cubic_cell_side_angstrom": 14.585, "positions_angstrom": {"Sb": [[13.57, 6.58, 8.35], [6.15, 13.57, 0.58], [4.13, 4.44, 3.7], [14.18, 11.22, 9.79], [2.59, 8.45, 7.27], [5.38, 12.32, 4.69], [2.31, 12.56, 8.36], [7.16, 5.23, 8.53], [3.29, 3.05, 10.4], [11.57, 1.42, 2.75], [9.59, 8.82, 4.83], [6.7, 0.81, 7.47], [10.07, 2.81, 11.7], [10.43, 13.39, 12.1], [9.36, 5.36, 12.84], [3.31, 5.12, 8.27], [6.52, 3.0, 2.78], [9.51, 14.26, 3.7], [7.04, 9.55, 1.3], [10.15, 7.19, 7.16], [12.29, 9.7, 11.49], [8.21, 8.63, 11.92], [8.02, 0.99, 13.97], [11.0, 3.96, 9.21], [13.47, 7.66, 4.79], [13.37, 14.48, 4.41], [11.98, 14.35, 9.24], [12.34, 14.3, 0.53], [1.95, 13.57, 11.26], [2.61, 13.46, 2.23], [13.29, 2.27, 8.42], [0.59, 10.77, 14.41], [10.4, 0.14, 6.51], [10.6, 11.69, 2.88], [10.02, 6.64, 2.03], [12.58, 3.9, 0.63], [6.14, 5.94, 5.15], [2.47, 1.59, 5.9], [5.27, 10.35, 12.46], [6.09, 11.53, 7.48], [1.08, 11.4, 4.42], [6.41, 5.3, 0.97], [0.79, 4.49, 3.88], [14.57, 7.05, 1.27], [2.82, 9.48, 2.98], [0.66, 4.74, 12.47], [2.93, 0.82, 13.54], [6.58, 4.74, 12.23]], "Se": [[7.08, 3.2, 10.16], [3.79, 11.23, 1.22], [4.14, 0.87, 1.51], [0.78, 2.59, 10.98], [5.1, 3.82, 6.88], [0.96, 1.13, 3.67], [12.0, 8.68, 8.22], [1.14, 8.22, 13.88], [3.27, 4.89, 12.27], [0.5, 9.91, 6.46], [8.97, 2.15, 7.12], [9.45, 8.72, 0.54], [10.17, 11.08, 10.89], [12.4, 2.64, 12.93], [4.71, 13.62, 12.97], [12.82, 5.2, 3.91], [0.96, 7.81, 9.42], [13.44, 9.04, 2.54], [5.95, 2.61, 13.61], [13.23, 12.56, 2.29], [8.21, 8.9, 7.03], [12.32, 6.48, 14.57], [13.87, 13.5, 11.18], [0.65, 3.7, 0.27], [12.66, 10.94, 13.76], [5.97, 7.94, 13.24], [1.06, 13.97, 0.2], [7.32, 7.03, 2.8], [0.99, 3.7, 6.35], [9.96, 13.22, 0.19], [11.32, 10.69, 5.23], [5.17, 6.59, 9.43], [1.72, 11.08, 12.02], [4.77, 13.36, 8.8], [12.62, 5.58, 10.52], [12.8, 12.41, 7.83], [7.34, 11.38, 13.82], [3.93, 5.84, 1.53], [1.4, 6.93, 4.66], [4.53, 9.38, 4.85], [12.28, 2.05, 5.99], [8.83, 6.65, 10.26], [6.67, 9.94, 10.32], [8.13, 13.22, 7.79], [7.92, 4.12, 4.63], [1.51, 0.7, 8.1], [5.99, 0.37, 4.99], [3.62, 10.16, 8.84], [8.03, 14.23, 11.67], [2.89, 12.81, 5.66], [7.81, 11.22, 3.23], [9.45, 4.34, 0.85]]}}, "density": {"method": "The volume that VASP's r²SCAN+rVV10 gave after the learned potential's quench.", "known_error": "It was about 4% under the measured density in 32 chalcogenide glasses and films.", "g_per_cm3": 5.33}, "thermal_conductivity": {"method": "Calculated by the harmonic theory of Allen and Feldman, in r²SCAN+rVV10 without spin, by our plane-wave PAW DFT code. That relaxed the cell's atoms again at its volume, to 0.003 eV/Å, and found its force constants by perturbation theory, at 300 eV and Γ. They were interpolated to 4×4×4 wavevectors, with the long-ranged forces of the Born charges. A mode's diffusivity sums its couplings to the others by the heat flux, and we gave that sum's delta function a Gaussian's standard deviation of 0.33 meV, which is four spacings of the lower half of the modes. The modes have Bose–Einstein statistics, and the structure is frozen at every temperature. Anharmonicity, the long free paths of sound waves, any electrons' heat and a film's interfaces are left out.", "known_error": "It usually reads low, and it failed its check on changes. For about 35 chalcogenide glasses and films at room temperature, it gave a median of about 0.75 of the measured value, and 0.6 to 1.15 for eight in ten. Most bulk selenides read about 0.7, as did Ge₂Sb₂Te₅, the best-measured film, while one laboratory's films and two Te-rich glasses mostly read high. It followed the changes among bulk Ge–Ga–Se glasses, but among like tellurides it did worse than assuming none. Other temperatures are unchecked, and many such glasses soften or crystallise below 600 K.", "cautions": ["Some of these results are doubtful; see the notes after them."], "at_300_k_w_per_m_k": 0.168, "along_x_y_and_z_at_300_k_w_per_m_k": [0.166, 0.151, 0.188], "by_temperature_w_per_m_k": {"100 K": 0.153, "150 K": 0.162, "200 K": 0.165, "250 K": 0.167, "300 K": 0.168, "400 K": 0.169, "500 K": 0.17, "600 K": 0.17}, "notes_on_the_results": {"cautions": ["In this cell, some interpolated modes away from Γ are imaginary, and are left out.", "In this cell, halving or doubling the Gaussian changes the value at 100 K by 10%."]}}, "dielectric_response": {"method": "Perturbation theory in r²SCAN+rVV10 by our DFT code, on one shifted k-point, with the ions' part from the harmonic modes at Γ. One soft mode can dominate that part in a cell.", "known_error": "These weren't checked against measurements, and defect levels in a quenched cell's gap can inflate them. In 99 chalcogenide cells the electronic constant was a median 6% above that of a method in VASP, and the static one 9%. In this cell, the program warned that the k-points may be too few for this response.", "electronic_dielectric_constant": 13.0, "static_dielectric_constant": 36.1, "mean_born_charges_e": {"Sb": 2.5, "Se": -2.31}}, "notes_on_the_results": {"remarks": ["One melt gave no relaxation. The relaxation stalled."]}, "run_times": ["r²SCAN+rVV10 relaxation, perturbation theory with a field and Allen–Feldman sums in our DFT code (100 atoms): 1,136 s on 16 vCPUs (AMD EPYC)."]}